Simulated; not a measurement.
{"subject": "Segregation of Ge to the coincidence interface of Mo(110) with N-terminated TiN(111)", "series": ["Guests at the coincidence interface of Mo(110) with N-terminated TiN(111), in which the guest changes", "Ge at the interfaces of Mo (bcc), in which the other material or the faces that meet changes"], "method": "Plane-wave PAW r²SCAN, at a cutoff of 510 eV, with no spin–orbit coupling, zero-point energy or entropy. The periodic cell has 174 sites and one guest for every 0.98 nm² of the interface, 7.7 Å from its images. Its size is fixed, and its second interface, whose atoms are held, is 12.5 Å away across the Mo. The learned potential PET-MAD proposed forms at the interface from 42 starts. r²SCAN relaxed 7 of those forms, mostly the likeliest to be lowest. The perfect crystal, in a cell of 128 sites, was searched likewise. The starts had the guest both on sites and in holes, and an atom that it replaces goes to the perfect crystal. A guest beside a vacancy wasn't tried, and a large one may lie lower there. Nor was it tried on the sites of the TiN or inside that, where it may lie lower. Relaxations ran to 0.015 eV/Å, looser than the program's default, on 4 k-points with a Gaussian smearing of 0.25 eV. Each energy is a single point on 27 k-points, at a smearing of 0.15 eV, with a search for lower electronic states, extrapolated to no smearing. In those the program solves a few k-points and interpolates to the rest, which isn't its default, and the search's trials take a coarser mesh. The other cells' meshes are about as dense. The other methods are such single points on r²SCAN's lowest structures, scaled to their own volume of Mo: PBEsol (480 eV, lengths × 0.9932) and RPBE (480 eV, lengths × 1.008). Neighbours are an element's atoms up to 1.25 times as far as its nearest. A segregation energy is a form's energy less that of the guest's lowest form in the perfect crystal, so a negative one means that the interface binds it. Whether the guest would dissolve or precipitate isn't tested.", "known_errors": "In our tests on 6 cases at interfaces, twice the area moved the lowest segregation energy by 0.04 eV on average (8% of the mean size, and at most 0.11 eV), and the change in the work of separation by 0.07 eV on average (8% of the mean size, and at most 0.18 eV). Harder searches on other potentials found a form over 0.05 eV lower, in the bulk or at the interface, in none of 20 random cases, and on the faces in 4 of 20. None of those tests had a compound wire or SiO2. ", "lab_check": "Too few measurements could be compared to pass or fail our segregation energies at interfaces. Against the only one, a loosely measured enthalpy at Al's interface with Al₂O₃, r²SCAN bound the guest too weakly, by 57% of the measured size.", "clean_interface": {"method": "r²SCAN", "surface_cells_of_wire_and_partner": [14, 13], "angle_between_their_shortest_lattice_vectors_deg": 0.8, "wire_strain_percent": 0, "partner_principal_strains_percent": [0.2, -2.7], "wire_thickness_A": 12.5, "partner_thickness_A": 8.9, "wire_atoms_in_a_full_layer": 14, "wire_atoms_added_at_the_interface": -1, "wires_outer_layers": [{"atoms": 13, "spacing_from_the_partners_first_layer_A": 1.27}], "pairs_across_the_interface": {"Mo-N": {"shortest_A": 2.07, "within_2.7_A": {"pairs_per_nm2": 39.7, "mean_A": 2.13}}, "Mo-Ti": {"shortest_A": 2.92, "within_3.77_A": {"pairs_per_nm2": 39.7, "mean_A": 3.05}}}, "work_of_separation_J_m2": 5.24, "parted_face": "The faces keep the interface's own arrangement or number of atoms, so they aren't both perfect.", "work_of_adhesion_against_a_perfect_face_J_m2": 4.75, "work_of_parting_one_layer_within_the_wire_J_m2": 5.84, "found_by": "learned potentials' searches over translations and the number of the wire's atoms, with the lowest forms relaxed in r²SCAN. The orientation and termination were chosen, and the interface was kept sharp."}, "in_the_perfect_crystal": [{"form": "in place of Mo", "r²SCAN": {"site_without_the_guest": {"neighbours": "14 Mo at a mean 2.91 Å", "Voronoi_volume_A3": 15.6}, "guest_to_neighbours_A": {"Mo": [2.75, 2.75, 2.75, 2.75, 2.76, 2.76, 2.76, 2.76, 3.12, 3.12, 3.12, 3.12, 3.12, 3.12]}, "guest_Voronoi_volume_A3": 15.9, "largest_move_of_the_host_A": 0.03, "guest_Bader_charge_e": -0.57}}], "at_the_interface": [{"form": "in place of Mo, 3.0 Å from the plane", "such_places_per_nm2": 1.02, "r²SCAN": {"site_without_the_guest": {"neighbours": "13 Mo at a mean 2.92 Å", "Voronoi_volume_A3": 16.2}, "guest_to_neighbours_A": {"Mo": [2.66, 2.68, 2.71, 2.73, 2.73, 2.77, 2.81, 2.95, 3.06, 3.12, 3.14, 3.17, 3.29]}, "guest_Voronoi_volume_A3": 16.2, "largest_move_of_the_host_A": 0.08, "guest_Bader_charge_e": -0.59, "segregation_energy_eV": -0.33}}, {"form": "in place of Mo, 3.0 Å from the plane", "such_places_per_nm2": 1.02, "r²SCAN": {"site_without_the_guest": {"neighbours": "13 Mo at a mean 2.91 Å", "Voronoi_volume_A3": 16.1}, "guest_to_neighbours_A": {"Mo": [2.65, 2.66, 2.72, 2.72, 2.72, 2.77, 2.82, 3.03, 3.06, 3.07, 3.12, 3.12, 3.3]}, "guest_Voronoi_volume_A3": 16.1, "largest_move_of_the_host_A": 0.1, "guest_Bader_charge_e": -0.59, "segregation_energy_eV": -0.27}}, {"form": "in place of Mo, 3.0 Å from the plane (the roomiest site)", "such_places_per_nm2": 1.02, "r²SCAN": {"site_without_the_guest": {"neighbours": "12 Mo at a mean 2.89 Å and 3 N at a mean 4.04 Å", "Voronoi_volume_A3": 16.3}, "guest_to_neighbours_A": {"Mo": [2.68, 2.7, 2.72, 2.74, 2.75, 2.76, 2.79, 2.87, 3.08, 3.12, 3.16, 3.26, 3.3]}, "guest_Voronoi_volume_A3": 16.3, "largest_move_of_the_host_A": 0.12, "guest_Bader_charge_e": -0.58, "segregation_energy_eV": -0.25}}, {"form": "in place of Mo, 3.0 Å from the plane", "such_places_per_nm2": 1.02, "r²SCAN": {"site_without_the_guest": {"neighbours": "13 Mo at a mean 2.90 Å", "Voronoi_volume_A3": 16.0}, "guest_to_neighbours_A": {"Mo": [2.63, 2.67, 2.73, 2.73, 2.75, 2.77, 2.82, 2.95, 3.08, 3.09, 3.1, 3.16, 3.25]}, "guest_Voronoi_volume_A3": 16.1, "largest_move_of_the_host_A": 0.07, "guest_Bader_charge_e": -0.59, "segregation_energy_eV": -0.18}}, {"form": "in place of Mo, 3.0 Å from the plane", "such_places_per_nm2": 1.02, "r²SCAN": {"site_without_the_guest": {"neighbours": "13 Mo at a mean 2.92 Å and 3 N at a mean 4.09 Å", "Voronoi_volume_A3": 16.3}, "guest_to_neighbours_A": {"Mo": [2.72, 2.73, 2.75, 2.75, 2.75, 2.76, 2.77, 2.77, 3.08, 3.15, 3.16, 3.18, 3.36], "N": [3.66, 4.27, 4.33]}, "guest_Voronoi_volume_A3": 16.4, "largest_move_of_the_host_A": 0.1, "guest_Bader_charge_e": -0.57, "segregation_energy_eV": -0.16}}, {"form": "in place of Mo, 2.9 Å from the plane", "such_places_per_nm2": 1.02, "r²SCAN": {"site_without_the_guest": {"neighbours": "13 Mo at a mean 2.91 Å", "Voronoi_volume_A3": 16.0}, "guest_to_neighbours_A": {"Mo": [2.65, 2.68, 2.75, 2.75, 2.77, 2.78, 2.79, 2.87, 3.07, 3.1, 3.11, 3.16, 3.28]}, "guest_Voronoi_volume_A3": 16.1, "largest_move_of_the_host_A": 0.06, "guest_Bader_charge_e": -0.59, "segregation_energy_eV": -0.13}}, {"form": "in place of Mo, 0.6 Å from the plane (the tightest site)", "such_places_per_nm2": 1.02, "r²SCAN": {"site_without_the_guest": {"neighbours": "3 N at a mean 2.13 Å and 10 Mo at a mean 2.96 Å", "Voronoi_volume_A3": 13.3}, "guest_off_that_site_A": 0.53, "guest_to_neighbours_A": {"Mo": [2.46, 2.48, 2.76, 2.79, 2.92, 2.98, 2.98, 2.99, 3.05], "N": [2.52, 2.59, 2.63]}, "guest_Voronoi_volume_A3": 14.5, "largest_move_of_the_host_A": 0.19, "guest_Bader_charge_e": -0.15, "segregation_energy_eV": 1.96}}], "lowest_form": {"segregation_energy_eV": {"r²SCAN": -0.33, "PBEsol": -0.3, "RPBE": -0.31}, "agreement": "The methods agree on the sign. In r²SCAN, PBEsol and RPBE the interface binds the guest. They span 0.03 eV, or 9% of the largest."}, "cohesion": {"method": "The cell is parted between its two materials by 13 Å of vacuum, with a dipole correction, and relaxed. The change in the work of separation is the guest's energy on the faces less that in its lowest form at the interface (Rice and Wang's measure), so a positive one strengthens it and a negative one embrittles it. This is ideal brittle parting, with no plasticity, and it matters only as far as the guest gathers there. r²SCAN relaxed 6 of the potential's forms on the faces. Some places that would also draw an added Mo atom out of the perfect crystal aren't counted for an added guest. The two materials stay joined at the cell's second interface.", "lab_check": "This sort missed its lab check, of the sign of a guest's effect on adhesion. With the guest in the lowest form that counted on either face, r²SCAN (in some cases r²SCAN+rVV10) had the right sign in 12 of 13 cases where it lowers a measured adhesion, and in 6 of 11 where it raises one (3 of 11 before we found values on oxides' faces unsound, and stopped counting them). With the guest kept on the wire's face those were 9 of 13 and 9 of 11. Most of the measurements are loose, and a bare face can be far more reactive than a real one.", "doubts": ["Some of these results are doubtful; see the notes after them."], "with_the_guest_on_the_face_of_the_wire": {"form": "in place of Mo, in the outermost plane of the face of Mo", "r²SCAN": {"site_without_the_guest": {"neighbours": "8 Mo at a mean 2.81 Å"}, "guest_to_neighbours_A": {"Mo": [2.66, 2.7, 2.71, 2.78, 2.8, 3.0, 3.04, 3.11]}, "largest_move_of_the_host_A": 0.13, "guest_Bader_charge_e": -0.66, "change_in_work_function_eV": -0.05, "segregation_energy_eV": -2.16}, "change_in_work_of_separation_eV_per_guest": {"r²SCAN": -1.84, "PBEsol": -1.68, "RPBE": -1.7}}, "with_the_guest_on_the_face_of_the_other_material": {"form": "added, 1.3 Å beyond the outermost plane of the face of TiN", "r²SCAN": {"guest_to_neighbours_A": {"N": [2.04, 2.04, 2.07]}, "largest_move_of_the_host_A": 0.17, "guest_Bader_charge_e": 1.25, "change_in_work_function_eV": -1.05}}, "notes_on_the_results": {"doubts": ["So its faces are metastable, and the value of a guest that disturbs them is unsure by up to about 1.3 eV."]}}, "structure": {"about": "The lowest form at the interface, relaxed in r²SCAN, in Å, from the guest outwards. The interface is normal to z.", "cell": [[7.276, 2.573, 0.0], [-1.819, 12.863, 0.0], [-0.276, -3.55, 21.373]], "atoms": "Ge 0.00 0.00 0.00; Mo -0.40 1.24 2.32; Mo -0.91 -1.23 -2.20; Mo -2.71 0.09 0.05; Mo 0.90 -2.57 0.03; Mo 2.73 0.06 0.01; Mo 0.95 1.38 -2.21; Mo -0.81 2.69 0.01; Mo 1.37 -1.26 2.28; Mo 1.81 -1.21 -2.16; Mo -1.75 1.37 -2.19; Mo -1.86 -2.53 0.04; Mo -1.63 -1.34 2.37; Mo 1.90 2.68 0.05; Mo 2.67 1.22 2.40; N 1.13 0.45 3.59; N -1.84 0.44 3.61; N -0.15 -2.14 3.58; Mo -3.36 1.22 2.37; Mo 0.02 -3.81 -2.17; Mo 0.01 0.08 -4.41; Mo 3.62 -2.53 0.07; Mo -3.53 2.69 0.02; Mo 3.66 1.36 -2.19; Mo 0.05 3.94 -2.19; Mo -0.12 -3.91 2.34; Mo 0.96 3.79 2.37; N -0.49 2.96 3.63; Ti -0.31 -0.43 4.83; Mo -2.00 3.77 2.36; N 2.73 -2.16 3.58; Mo 0.93 -2.50 -4.37; Mo -2.70 -3.80 -2.18; Mo 2.75 0.09 -4.39; Mo 2.77 -3.80 -2.18; Mo -0.90 -5.11 0.08; Mo -2.72 0.08 -4.42; N -3.12 -2.14 3.59; Mo -2.69 3.93 -2.20; Mo -0.87 2.66 -4.44; Mo 2.78 3.94 -2.20; N 2.47 3.01 3.64; Mo 2.78 -3.91 2.34; Mo 1.01 5.25 0.03; Mo -1.80 -2.50 -4.39; Ti 1.05 2.14 4.87; Mo 1.86 -5.09 0.07; Mo -3.01 -3.90 2.33; Mo 1.84 2.65 -4.43; Mo -1.72 5.23 0.04; Ti 2.64 -0.43 4.83; Ti -1.90 2.12 4.89; N -3.43 2.97 3.66; Ti 1.24 -3.04 4.83; Ti -3.28 -0.42 4.86; Ti -1.69 -3.02 4.83; N 1.30 -4.78 3.63; N -1.60 -4.77 3.62; N -0.39 1.26 6.06; Mo 3.66 -2.49 -4.35; N 1.19 -1.31 6.02; Mo -3.58 2.64 -4.43; N -1.76 -1.31 6.02; N 2.56 1.26 6.03; N 0.92 5.52 3.66; Mo -0.87 -5.08 -4.38; Mo -0.88 -1.21 -6.62; Ti -0.50 4.68 4.92; Mo 0.96 1.35 -6.66; Mo -0.86 6.50 -2.19; Mo 1.87 -1.19 -6.55; Mo 0.97 5.22 -4.44; Mo -1.78 -6.37 -2.17; Mo 1.87 -5.08 -4.38; Mo 1.27 -6.52 2.35; Mo -1.76 1.35 -6.69; Mo -1.75 5.22 -4.41; N -3.34 1.27 6.09; Mo -1.62 -6.50 2.34; Mo 1.87 6.51 -2.19; Mo 2.35 6.34 2.35; N -0.22 -3.90 6.05; Ti 2.43 4.69 4.91; N 0.99 3.83 6.11; N 4.20 -4.79 3.64; Ti 1.12 0.40 7.28; Ti -0.17 -5.62 4.90; N -1.95 3.83 6.11; Ti -1.84 0.38 7.29; Mo 0.04 -3.79 -6.56; Ti -3.42 4.67 4.91; Ti -0.27 -2.18 7.28; Mo 3.68 1.34 -6.64; N 2.71 -3.90 6.07; Mo 0.03 3.96 -6.72; N -3.16 -3.89 6.03; Ti -0.46 2.95 7.33; Ti 2.75 -5.62 4.90; Mo -2.69 -3.78 -6.58; Ti -3.11 -5.62 4.86; Ti 2.66 -2.19 7.30; Mo 2.77 -3.80 -6.59; Mo -2.65 -7.65 0.07; N -0.17 -7.36 3.65; Mo -2.69 3.96 -6.69; Ti -3.21 -2.17 7.28; Ti 2.49 2.95 7.30; Mo 2.78 3.94 -6.73; N -0.34 -0.46 8.48; Ti -3.39 2.96 7.37; Ti 1.25 -4.76 7.34; N 1.05 2.10 8.54; N 2.60 -0.45 8.48; Ti -1.69 -4.76 7.32; Mo -0.01 -0.03 -8.94; N 1.29 -6.48 6.11; N -1.90 2.11 8.59; N -1.64 -6.48 6.10; Mo 1.04 -2.40 -8.69; N 1.20 -3.02 8.52; N -3.29 -0.47 8.51; N 2.40 6.40 6.12; N -1.74 -3.02 8.49; Mo -0.89 2.60 -8.83; Ti 0.94 5.53 7.40; Mo 2.81 -0.01 -8.91; Mo 2.79 7.78 -4.40; Mo -0.85 6.52 -6.68; Mo -2.78 -0.07 -8.95; Mo -1.64 -2.60 -8.87; Mo 1.79 2.58 -8.88; Mo 1.86 6.54 -6.68; Ti 4.19 -4.76 7.37; Ti -0.39 1.23 9.75; N -0.50 4.67 8.64; Mo 3.66 -2.51 -8.78; Ti 1.14 -1.28 9.69; Mo -3.55 2.60 -8.84; Mo -3.60 6.50 -6.59; Ti -1.77 -1.30 9.72; N 2.44 4.67 8.61; Ti 2.56 1.24 9.74; Mo -0.96 -5.16 -8.76; N -0.20 -5.61 8.60; Ti -3.33 1.21 9.79; Ti -0.16 -7.33 7.40; N 1.41 -1.02 -10.28; Ti -0.28 -3.84 9.71; N -1.45 -1.05 -10.33; Mo 1.09 5.33 -9.00; N -0.01 1.45 -10.43; Ti 1.00 3.80 9.81; Mo -1.62 5.31 -9.02; N 2.72 -5.62 8.64; N -3.14 -5.60 8.55; Ti -1.95 3.85 9.87; N -0.01 -3.68 -10.13; Ti 2.65 -3.86 9.74; N 2.95 1.52 -10.33; Ti -3.21 -3.84 9.68; N -2.96 1.38 -10.49; N 4.28 -1.02 -10.24; N -1.58 3.83 -10.45; N 1.35 3.89 -10.49; N 3.18 -3.91 -10.26; Ti -1.68 -6.44 9.80; Ti 1.25 -6.46 9.91; Mo -0.06 7.95 -8.99; N -1.61 -8.19 8.64; N -0.18 6.37 -10.35; Mo 2.83 7.88 -8.98; N 2.71 6.34 -10.33; N -3.04 6.34 -10.30; Ti 4.21 -6.46 9.86"}, "run_times": ["relaxations with the learned potential PET-MAD, which propose the guest's sites, 3 runs (128 to 174 atoms): 70 to 282 s each on 16 vCPUs (AMD EPYC, Intel Xeon).", "r²SCAN relaxation, 13 runs (128 to 174 atoms): 151 to 2,077 s each on 8 vCPUs (AMD EPYC, AMD EPYC 9755, Intel Xeon).", "r²SCAN single point, with a search for lower electronic states, in the DFT code, 2 runs (128 to 174 atoms): 35 to 81 s each on one H200.", "r²SCAN single point, with a search for lower electronic states, in the DFT code, 9 runs (128 to 174 atoms): 462 to 1,684 s each on 16 vCPUs (AMD EPYC, Intel Xeon).", "PBEsol stresses of the perfect crystal, for its lattice, in the DFT code (1 atoms): 5 s on 16 vCPUs (AMD EPYC).", "PBEsol single point, with a search for lower electronic states, in the DFT code, 3 runs (128 to 174 atoms): 269 to 1,324 s each on 16 vCPUs (AMD EPYC, Intel Xeon).", "RPBE stresses of the perfect crystal, for its lattice, in the DFT code (1 atoms): 4 s on 16 vCPUs (AMD EPYC).", "RPBE single point, with a search for lower electronic states, in the DFT code, 3 runs (128 to 174 atoms): 164 to 389 s each on 16 vCPUs (AMD EPYC, Intel Xeon).", "PBEsol single point, with a search for lower electronic states, in the DFT code, 2 runs (174 atoms): 30 to 34 s each on one H200.", "RPBE single point, with a search for lower electronic states, in the DFT code, 2 runs (174 atoms): 33 to 40 s each on one H200.", "r²SCAN relaxation (174 atoms): 18 s on one H200.", "r²SCAN relaxation, 4 runs (174 to 175 atoms): 590 to 1,301 s each on 16 vCPUs (AMD EPYC, Intel Xeon).", "r²SCAN relaxation, 3 runs (174 to 175 atoms): 22 to 38 s each on one H100.", "r²SCAN single point, with a search for lower electronic states, in the DFT code, 3 runs (174 to 175 atoms): 86 to 111 s each on one H100.", "PBEsol single point, with a search for lower electronic states, in the DFT code, 3 runs (174 to 175 atoms): 38 to 46 s each on one H100.", "RPBE single point, with a search for lower electronic states, in the DFT code, 3 runs (174 to 175 atoms): 36 to 47 s each on one H100."]}